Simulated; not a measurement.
{"formula": "AgV(SO4)2", "space_group": "R-3", "property": "magnetic ordering temperature, exchange couplings and magnons", "method": {"name": "r²SCAN+U (U = 1 eV on V) fit to collinear orders' energies, with a classical Monte Carlo", "program": "The DFT code and UppASD 6.0.2", "known_error": "On oxides and fluorides with a U it was mostly too low, and came within a quarter of the measured ordering temperature for 7 of 9 in our first test but only 1 of 11 in a second, where it gave 0.1 to 2 times the measured one, and it was far too high for a ferromagnetic iodide."}, "notes": ["These values belong to the calculated collinear order, which may well not be the real one, and another order would have others.", "The couplings are from the energies of collinear orders, with the relaxed crystal held. 6 runs were made, in cells of up to 24 atoms. The k-meshes have 36 to 49 points.", "They are fitted to E = −Σ J e·e over pairs of unit vectors, so a positive J favours parallel spins. There are 3 couplings, out to 9.1 Å, which take in those of longer bonds. The fit has no separate term for one bond within that reach. They have as many terms as there are energies, so nothing tests the fit.", "The Curie–Weiss temperature is much rougher than an ordering temperature, and can have the wrong sign where couplings compete.", "A coupling's neighbours are the number of such pairs that an atom of its first site has, on average.", "With the same couplings, quantum spins S would have mean-field and Curie–Weiss temperatures (S + 1)/S times as large as these classical ones.", "With a U the couplings and magnons may still be too strong. Classical spins order too low, which can hide that in the temperature.", "The remaining notes are on the crystal's structure and ground state.", "In our tests on oxides, the gap in r²SCAN with a U missed measured ones by 0.5 eV on average, and was about as often too wide as too narrow.", "r²SCAN+U can choose the wrong magnetic order, or give one to a crystal that really has none."], "caution": "Some of these results are doubtful; see the notes after them.", "structure": {"cell": {"a": 4.747, "c": 21.765}, "sites": [["Ag", "3a", 0, 0, 0], ["V", "3b", 0, 0, 0.5], ["S", "6c", 0, 0, 0.2451], ["O", "6c", 0, 0, 0.3118], ["O", "18f", 0.0215, 0.305, 0.2216]], "relaxed_in": "r²SCAN+U (U = 1 eV on V)", "starting_structure": "a calculated one from the Alexandria database"}, "values": {"curie_temperature_K": 2.0, "mean_field_temperature_K": 3.7, "curie_weiss_temperature_K": 3.7, "model_keeps_the_order": true, "magnon_bandwidth_meV": 1.4, "spin_wave_stiffness_meV_Å2": 1.6, "exchange_stiffness_pJ_per_m": 0.01, "mean_spins_with_what_they_induce_μB": {"V": 2.0}, "chief_couplings": [{"pair": "V–V", "distance_Å": 4.75, "neighbours": 6, "J_meV": 0.16}, {"pair": "V–V", "distance_Å": 7.76, "neighbours": 6, "J_meV": 0.0}, {"pair": "V–V", "distance_Å": 9.09, "neighbours": 6, "J_meV": 0.0}]}, "ground_state": {"method": "r²SCAN+U", "program": "dft", "energy_above_hull_meV_per_atom": 7, "magnetic_order": "ferromagnetic", "kind_of_order_is_decided_in_this_method": false}, "notes_on_the_results": {"notes": ["All of one atom's couplings add up to: V +0.94 meV.", "In the model this order is stable against every small turn, so no spiral, canting or other order lies lower.", "In one direction its order has next to no stiffness, since its layers or chains are hardly coupled or since couplings cancel, and a lone layer or chain of such spins never quite orders. So the Monte Carlo's figure is only an estimate: the temperature at which the order spreads across the finite sample that was simulated, or across one of its layers. Whether and where the real crystal orders would depend on its anisotropy and on quantum fluctuations, which are left out.", "The magnons are from linear spin-wave theory without anisotropy. Their stiffness is the geometric mean of three principal values that run from 0.16 to 5.3 meV Å².", "The remaining notes are on the crystal's structure and ground state.", "The crystal lies 7 meV per atom above another structure of this formula, one from the Materials Project in space group C2/m.", "The magnetic order is undecided, since the lowest states are too close to rank with confidence."]}, "run_times": {"this_property": ["r²SCAN+U single point, 4 runs (24 atoms, 36 k-points, spin-polarised): 10 to 12 s each on 16 vCPUs (AMD EPYC), summing to 44 s.", "r²SCAN+U single point, 2 runs (24 atoms, 49 k-points, spin-polarised): 24 s each on 4 vCPUs (AMD EPYC).", "UppASD, classical Heisenberg Monte Carlo temperature scan with the model's ground state and spin waves (1 spin and 9 couplings per cell, supercells of some thousands of spins): 19 s on 16 vCPUs (Intel Xeon).", "Together these used 20 vCPU-minutes."]}}